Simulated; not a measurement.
{"formula": "Ag4Zn5Ga2", "space_group": "P2/m", "property": "optical response and colour of a metal", "method": {"name": "r²SCAN", "program": "dft", "known_error": "In our tests on 21 metals, its reflectance near 633 nm missed the measured one by 4 percentage points in the median, but by 19 to 28 in copper, TiN and AuAl₂, and in an earlier test by 38 in VN."}, "notes": ["The spectrum is that of independent particles, without local fields or spin–orbit coupling. The free electrons' damping isn't calculated, but taken as 0.1 eV. The transitions between bands are smeared by 0.1 eV, and their lifetimes, which would smooth peaks and dips, are left out.", "A reflectance is a flat surface's at normal incidence, and the colour is that of its mirror reflection in daylight. They and ε are means over polarisations. The film is free-standing and has that mean ε, and the sunlight is AM1.5G. The sphere is far smaller than the wavelength, and a value for a range is a mean over photon energy.", "r²SCAN puts the filled d bands of Ag too high, so any transitions from them begin too low, in a true metal by some tenths of an eV.", "The lowest plasmon is taken as the first energy at which ε₁ rises through zero with an ε₂ under 2, or under 5 if that zero is sharp. The strongest peak of energy loss can lie far higher. Over 8 eV ε₁ often grazes zero, so the plasmon can be many eV wide, and another zero could have counted. Its energy hasn't been tested against measurement."], "structure": {"cell": {"a": 6.82, "b": 2.855, "c": 8.943, "beta": 90.06}, "sites": [["Ag", "2m", 0.1119, 0, 0.7181], ["Ag", "2m", 0.2921, 0, 0.1737], ["Zn", "1b", 0, 0.5, 0], ["Zn", "2n", 0.171, 0.5, 0.4323], ["Zn", "2n", 0.3543, 0.5, 0.9149], ["Ga", "2n", 0.4505, 0.5, 0.6381]], "relaxed_in": "r²SCAN", "starting_structure": "a calculated one from the Alexandria database"}, "values": {"unscreened_plasma_energy_of_free_electrons_eV": 6.17, "least_unscreened_plasma_energy_over_polarisations_eV": 6.04, "polarisation_of_plasmon_and_onset": "none, as they are those of the mean ε", "lowest_plasmon_eV": 11.55, "interband_onset_eV": null, "reflectance_percent": {"450 nm": 75, "550 nm": 77, "633 nm": 77, "650 nm": 77}, "permittivity_at_633_nm": {"ε1": -24, "ε2": 26}, "interband_ε2": {"0.5 eV": 105, "0.75 eV": 67, "1 eV": 67, "1.25 eV": 57, "1.5 eV": 40, "2 eV": 24, "3 eV": 10, "5 eV": 3.0}, "plasmonic_quality_−ε1/ε2_at_633_nm": 0.92, "colour_CIELAB": {"L*": 90, "a*": -1, "b*": 1, "C*": 2}, "sunlight_absorbed_by_an_opaque_piece_percent": 22, "daylight_through_a_10_nm_film_percent": 16, "width_of_hyperbolic_range_eV": 0.0, "absorption_of_a_small_sphere_in_water_um2_per_um3": {"400 to 700 nm": 9.5, "700 to 1350 nm": 2.3}, "mean_interband_ε2_from_800_to_2500_nm": 64}, "ground_state": {"method": "r²SCAN", "program": "dft", "energy_above_hull_meV_per_atom": 63, "magnetic_order": "none"}, "notes_on_the_results": {"notes": ["The free electrons' plasma energy is 6.17 eV (6.3 at 42° from c, 6.1 along b and 6.0 at 42° from a). With the transitions between bands, the lowest plasmon lies at 11.55 eV, where the mean ε₁ rises through zero and ε₂, with the free electrons' part, is 1.3.", "The mean ε₂ of the transitions between bands is already over 1 at 0.3 eV, the lowest energy that is looked at, so no onset is given. A clear window, in which it stays under 1 just above the plasmon, is looked for only where the plasmon lies under 5 eV.", "At 633 nm, by axis, ε is −30 + 18i along b, −23 + 28i at 26° from a and −17 + 30i at 26° from c. Depending on the polarisation, the reflectance runs from 72 to 84%, a contrast of 12 points.", "The absorption of a small sphere of it in water has no strong, clear peak between 0.5 and 5 eV, but rises to 167 μm² per μm³ by 5 eV. The sphere's plasmon needs ε₁ near −3.5 and a small ε₂."]}, "run_times": {"this_property": ["r²SCAN single point with independent-particle optics (11 atoms, 320 k-points, 135 bands, k·p interpolation between the k-points): 48 s on 16 vCPUs (AMD EPYC)."]}}